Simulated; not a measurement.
{"formula": "PbAl2GeO6", "space_group": "C2/c", "property": "refractive index and optical absorption", "method": {"name": "r²SCAN with spin–orbit coupling, by independent particles, with the shift that would give HSE06's gap without the coupling, and without excitons, local fields or phonons", "program": "dft", "known_error": "In our tests it missed 15 measured gaps of compounds of Tl, Pb or Bi by 0.4 eV on average, mostly too low, and eight refractive indices were 4% too high."}, "notes": ["Each transition is smeared by 0.1 eV, which limits how well an onset is placed.", "The remaining notes are on the crystal's structure and ground state.", "The gap in r²SCAN is typically 20 to 30% too narrow, by our tests.", "With spin–orbit coupling a gap in r²SCAN is usually too narrow, so it needn't be nearer the real one than the gap without."], "structure": {"cell": {"a": 9.571, "b": 11.131, "c": 5.62, "beta": 109.66}, "sites": [["Pb", "4e", 0, 0.1502, 0.25], ["Al", "8f", 0.2401, 0.0798, 0.8488], ["Ge", "4e", 0, 0.6984, 0.25], ["O", "8f", 0.0743, 0.3739, 0.0375], ["O", "8f", 0.1369, 0.208, 0.7041], ["O", "8f", 0.1849, 0.0243, 0.097]], "relaxed_in": "r²SCAN", "starting_structure": "a calculated one from the Alexandria database"}, "values": {"refractive_index_at_long_wavelengths": 1.83, "electronic_permittivity": 3.35, "refractive_index_at_589_nm": 1.87, "refractive_index_at_589_nm_by_polarisation": {"nearly perpendicular to the bc plane": 1.84, "along b": 1.85, "at 9° from c": 1.92}, "birefringence_at_long_wavelengths": 0.074, "birefringence_at_589_nm": 0.079, "abbe_number": 29, "onset_of_direct_absorption_at_1_per_μm_eV": 4.73, "onset_above_band_gap_eV": 0.04, "onset_of_direct_absorption_at_10_per_μm_eV": 4.93, "direct_absorption_at_589_nm_per_μm": 0, "efficiency_of_an_ideal_solar_cell_0.5_μm_thick_by_direct_absorption_percent": 0.0}, "ground_state": {"method": "r²SCAN", "program": "dft", "energy_above_hull_meV_per_atom": 75, "magnetic_order": "none"}, "notes_on_the_results": {"notes": ["Every transition is moved up by 0.84 eV, which without the coupling would make the least direct gap 5.18 eV, as in HSE06. The coupling narrows r²SCAN's least direct gap by 0.45 eV, to 3.89 eV, which the shift makes 4.73 eV. It narrows r²SCAN's band gap by 0.42 eV, and the same change turns the 5.11 eV in HSE06 into 4.69 eV.", "All polarisations reach 1 per μm together, at 4.73 eV.", "Up to 12 eV, the mean ε₂, smoothed by 0.1 eV, has peaks of 2.3 at 5.5 eV, 3.2 at 6.4 eV and 3.4 at 7.4 eV.", "Without the coupling, by the same functional and shift, absorption would reach 1 per μm at 5.18 eV, which is 0.07 eV above its band gap of 5.11 eV; the spread between polarisations would be 0.20 eV; the index at 589 nm would be 1.84; the Abbe number would be 33.5; a film's efficiency would be 0.0%."]}, "run_times": {"this_property": ["r²SCAN single point (20 atoms, 36 k-points): 15 s on 4 vCPUs (Intel Xeon).", "HSE06 single point with band energies (20 atoms, 24 k-points, bands at 6 k-points): 29 s on 16 vCPUs (Intel Xeon).", "r²SCAN+SOC single point with band energies (20 atoms, 36 k-points, with a search for the band edges over many further k-points): 16 s on 16 vCPUs (Intel Xeon).", "r²SCAN+SOC single point with independent-particle optics (20 atoms, 45 k-points, 1,215-point k-mesh for the optics, 262 bands): 17 min on 16 vCPUs (Intel Xeon).", "r²SCAN single point with independent-particle optics (20 atoms, 45 k-points, 1,215-point k-mesh for the optics, 131 bands): 96 s on 16 vCPUs (Intel Xeon).", "r²SCAN single point with independent-particle optics (20 atoms, 60 k-points, 30-point k-mesh for the optics, 131 bands, k·p interpolation between the k-points): 1.7 min on 4 vCPUs (Intel Xeon).", "Together these used 5.2 vCPU-hours."]}}